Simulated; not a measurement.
{"formula": "H5As3O10", "space_group": "P-1", "property": "infrared spectrum", "method": {"name": "r²SCAN+rVV10, from the harmonic vibrations at Γ and the Born charges, with the response to a field in r²SCAN", "program": "dft", "known_error": "In our tests of r²SCAN on 200 measured infrared and Raman lines of 41 crystals, half of the frequencies were within 1.6% and nine in ten within 7%, soft ones worst, but no intensity was compared with a measurement."}, "notes": ["By symmetry, the optical modes are 24Ag, seen in Raman spectra alone; and 27Au, seen in infrared spectra alone.", "Only a few kinds of bond are examined in naming a mode's motion, so it may also stretch others.", "The lines are at their harmonic, transverse frequencies, and a negative one is imaginary. Stability away from Γ wasn't calculated. Intensities are areas, averaged over directions and for a mole of the formula as it's written. A relative one has the largest as 100, and is null where symmetry forbids the line. Only the main shares of the kinetic energy are given.", "The remaining notes are on the crystal's structure and ground state.", "The gap in r²SCAN+rVV10 is typically 20 to 30% too narrow, by our tests."], "caution": "Some of these results are doubtful; see the notes after them.", "values": {"infrared_active_lines": 27, "strongest_line_cm-1": null, "as_calculated_for_the_unstable_structure": {"strongest_line_cm-1": null, "its_intensity_km_per_mol": null, "total_intensity_km_per_mol": 25221, "highest_polar_longitudinal_frequency_cm-1": 3529, "lines": [{"frequency_cm-1": -486, "symmetry": "Au", "relative_intensity": 100, "raman_active": false, "kinetic_energy": "H 56%, O 27%, As 16%"}, {"frequency_cm-1": 112, "symmetry": "Ag", "relative_intensity": null, "raman_active": true, "kinetic_energy": "O 65%, As 35%"}, {"frequency_cm-1": 119, "symmetry": "Ag", "relative_intensity": null, "raman_active": true, "kinetic_energy": "O 68%, As 30%"}, {"frequency_cm-1": 133, "symmetry": "Au", "relative_intensity": 0, "raman_active": false, "kinetic_energy": "O 67%, As 31%"}, {"frequency_cm-1": 158, "symmetry": "Ag", "relative_intensity": null, "raman_active": true, "kinetic_energy": "O 60%, As 39%"}, {"frequency_cm-1": 193, "symmetry": "Au", "relative_intensity": 1, "raman_active": false, "kinetic_energy": "O 78%, As 19%"}, {"frequency_cm-1": 195, "symmetry": "Ag", "relative_intensity": null, "raman_active": true, "kinetic_energy": "O 76%, As 21%"}, {"frequency_cm-1": 210, "symmetry": "Au", "relative_intensity": 1, "raman_active": false, "kinetic_energy": "O 61%, As 37%"}, {"frequency_cm-1": 215, "symmetry": "Ag", "relative_intensity": null, "raman_active": true, "kinetic_energy": "O 63%, As 34%"}, {"frequency_cm-1": 227, "symmetry": "Au", "relative_intensity": 0, "raman_active": false, "kinetic_energy": "O 62%, As 36%"}, {"frequency_cm-1": 248, "symmetry": "Ag", "relative_intensity": null, "raman_active": true, "kinetic_energy": "O 92%"}, {"frequency_cm-1": 269, "symmetry": "Au", "relative_intensity": 4, "raman_active": false, "kinetic_energy": "O 79%, As 19%"}, {"frequency_cm-1": 278, "symmetry": "Ag", "relative_intensity": null, "raman_active": true, "kinetic_energy": "O 65%, As 28%"}, {"frequency_cm-1": 296, "symmetry": "Au", "relative_intensity": 8, "raman_active": false, "kinetic_energy": "O 85%"}, {"frequency_cm-1": 303, "symmetry": "Ag", "relative_intensity": null, "raman_active": true, "kinetic_energy": "O 88%"}, {"frequency_cm-1": 313, "symmetry": "Au", "relative_intensity": 6, "raman_active": false, "kinetic_energy": "O 80%"}, {"frequency_cm-1": 317, "symmetry": "Au", "relative_intensity": 0, "raman_active": false, "kinetic_energy": "O 80%"}, {"frequency_cm-1": 339, "symmetry": "Ag", "relative_intensity": null, "raman_active": true, "kinetic_energy": "O 65%, As 35%"}, {"frequency_cm-1": 358, "symmetry": "Au", "relative_intensity": 0, "raman_active": false, "kinetic_energy": "As 62%, O 36%"}, {"frequency_cm-1": 375, "symmetry": "Au", "relative_intensity": 5, "raman_active": false, "kinetic_energy": "O 61%, As 35%"}, {"frequency_cm-1": 400, "symmetry": "Ag", "relative_intensity": null, "raman_active": true, "kinetic_energy": "O 97%"}, {"frequency_cm-1": 464, "symmetry": "Au", "relative_intensity": 9, "raman_active": false, "kinetic_energy": "O 83%"}, {"frequency_cm-1": 493, "symmetry": "Au", "relative_intensity": 20, "raman_active": false, "kinetic_energy": "O 44%, H 38%, As 18%"}, {"frequency_cm-1": 497, "symmetry": "Ag", "relative_intensity": null, "raman_active": true, "kinetic_energy": "O 95%"}, {"frequency_cm-1": 519, "symmetry": "Ag", "relative_intensity": null, "raman_active": true, "kinetic_energy": "O 89%"}, {"frequency_cm-1": 574, "symmetry": "Au", "relative_intensity": 4, "raman_active": false, "kinetic_energy": "O 58%, H 31%"}, {"frequency_cm-1": 586, "symmetry": "Au", "relative_intensity": 5, "raman_active": false, "kinetic_energy": "O 53%, H 43%"}, {"frequency_cm-1": 607, "symmetry": "Ag", "relative_intensity": null, "raman_active": true, "kinetic_energy": "O 77%, H 19%"}, {"frequency_cm-1": 645, "symmetry": "Ag", "relative_intensity": null, "raman_active": true, "kinetic_energy": "O 75%, H 24%"}, {"frequency_cm-1": 667, "symmetry": "Ag", "relative_intensity": null, "raman_active": true, "kinetic_energy": "H 60%, O 39%"}, {"frequency_cm-1": 714, "symmetry": "Au", "relative_intensity": 13, "raman_active": false, "kinetic_energy": "H 54%, O 36%"}, {"frequency_cm-1": 719, "symmetry": "Ag", "relative_intensity": null, "raman_active": true, "kinetic_energy": "H 83%, O 16%"}, {"frequency_cm-1": 747, "symmetry": "Au", "relative_intensity": 2, "raman_active": false, "kinetic_energy": "O 52%, H 32%, As 17%"}, {"frequency_cm-1": 766, "symmetry": "Au", "relative_intensity": 7, "raman_active": false, "kinetic_energy": "O 79%, As 17%"}, {"frequency_cm-1": 774, "symmetry": "Ag", "relative_intensity": null, "raman_active": true, "kinetic_energy": "O 81%, As 16%"}, {"frequency_cm-1": 800, "symmetry": "Ag", "relative_intensity": null, "raman_active": true, "kinetic_energy": "O 81%, As 15%"}, {"frequency_cm-1": 828, "symmetry": "Au", "relative_intensity": 12, "raman_active": false, "kinetic_energy": "O 86%"}, {"frequency_cm-1": 844, "symmetry": "Au", "relative_intensity": 14, "raman_active": false, "kinetic_energy": "O 87%"}, {"frequency_cm-1": 872, "symmetry": "Ag", "relative_intensity": null, "raman_active": true, "kinetic_energy": "O 96%"}, {"frequency_cm-1": 901, "symmetry": "Ag", "relative_intensity": null, "raman_active": true, "kinetic_energy": "O 84%"}, {"frequency_cm-1": 943, "symmetry": "Au", "relative_intensity": 22, "raman_active": false, "kinetic_energy": "O 49%, H 30%, As 20%"}, {"frequency_cm-1": 1050, "symmetry": "Au", "relative_intensity": 2, "raman_active": false, "kinetic_energy": "H 97%"}, {"frequency_cm-1": 1120, "symmetry": "Ag", "relative_intensity": null, "raman_active": true, "kinetic_energy": "H 91%"}, {"frequency_cm-1": 1141, "symmetry": "Au", "relative_intensity": 7, "raman_active": false, "kinetic_energy": "H 89%"}, {"frequency_cm-1": 1240, "symmetry": "Au", "relative_intensity": 5, "raman_active": false, "kinetic_energy": "H 92%"}, {"frequency_cm-1": 1266, "symmetry": "Ag", "relative_intensity": null, "raman_active": true, "kinetic_energy": "H 92%"}, {"frequency_cm-1": 1500, "symmetry": "Au", "relative_intensity": 2, "raman_active": false, "kinetic_energy": "H 96%"}, {"frequency_cm-1": 3086, "symmetry": "Ag", "relative_intensity": null, "raman_active": true, "kinetic_energy": "H 94%", "motion": "stretches O–H"}, {"frequency_cm-1": 3113, "symmetry": "Au", "relative_intensity": 77, "raman_active": false, "kinetic_energy": "H 94%", "motion": "stretches O–H"}, {"frequency_cm-1": 3482, "symmetry": "Ag", "relative_intensity": null, "raman_active": true, "kinetic_energy": "H 94%", "motion": "stretches O–H"}, {"frequency_cm-1": 3485, "symmetry": "Au", "relative_intensity": 42, "raman_active": false, "kinetic_energy": "H 94%", "motion": "stretches O–H"}]}}, "structure": {"cell": {"a": 4.666, "b": 5.645, "c": 7.128, "alpha": 100.49, "beta": 98.03, "gamma": 100.67}, "sites": [["H", "1a", 0, 0, 0], ["H", "2i", 0.2205, 0.6654, 0.8937], ["H", "2i", 0.439, 0.3009, 0.3293], ["As", "1f", 0.5, 0, 0.5], ["As", "2i", 0.1079, 0.2591, 0.7727], ["O", "2i", 0.0004, 0.794, 0.021], ["O", "2i", 0.1817, 0.735, 0.3979], ["O", "2i", 0.3228, 0.5515, 0.8169], ["O", "2i", 0.3341, 0.0633, 0.7229], ["O", "2i", 0.3096, 0.1986, 0.3945]], "relaxed_in": "r²SCAN+rVV10", "starting_structure": "a calculated one from the Materials Project"}, "ground_state": {"method": "r²SCAN+rVV10", "program": "dft", "energy_above_hull_meV_per_atom": 0, "magnetic_order": "none"}, "notes_on_the_results": {"notes": ["The mode at 486i cm⁻¹ would give the strongest line if its frequency were real. No line or strength counts as a value, since the structure is unstable.", "The Born charges, as means over directions and each element's atoms, are 0.80 for H, 3.87 for As and −1.56 for O. A line's dipole needn't follow from the mean Born charges, since their principal values run from 0.12 to 2.94 for H, from 2.91 to 5.55 for As and from −2.92 to −0.87 for O.", "An imaginary frequency means that in r²SCAN+rVV10 the crystal would distort along that vibration. Moving the atoms along the vibration at 486i cm⁻¹ would lower the space group to P1.", "A proton lies in a short hydrogen bond, which harmonic vibrations describe poorly."]}, "run_times": {"this_property": ["r²SCAN+rVV10 finite-difference Γ-point phonons with their ground state (18 atoms, 60 k-points): 2.3 min on 16 vCPUs (AMD EPYC).", "r²SCAN DFPT permittivity and Born charges with their ground state (18 atoms, 60 k-points, further k-points of its own for the field's response): 12 s on 16 vCPUs (AMD EPYC).", "Together these used 40 vCPU-minutes."]}}